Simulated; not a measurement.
{"formula": "Ca2NiWO6", "space_group": "C2/m", "property": "altermagnetism and spin splitting", "method": {"name": "r²SCAN+U (U = 2.4 eV on Ni and 3 eV on W)", "program": "dft", "known_error": "Its classing of a given order agreed with a second analysis for all 137 antiferromagnets in our tests, so it is as sure as the calculated order and structure."}, "notes": ["In the calculated order, spins are opposed in half of the Ni–Ni pairs at 5.47 Å and in all at 7.71 Å. The real crystal's pattern can be another.", "The values leave out spin–orbit coupling.", "The remaining notes are on the crystal's structure and ground state.", "In our tests on oxides of divalent Mn or Ni, the gap in r²SCAN with a U was mostly too narrow, by up to 1.8 eV.", "r²SCAN+U can choose the wrong magnetic order, or give one to a crystal that really has none."], "values": {"is_altermagnet": false, "largest_spin_moment_within_a_sphere_μB": 1.7}, "measured": ["Measured on Ca2NiWO6 (P21/c): ordered moment 1.94 μB (for Ni, 10 K, neutron powder diffraction).", "Measured on Ca2NiWO6 (P21/c): ordered moment 1.94 μB (for Ni, at 10 K, by neutron diffraction, on a powder)."], "structure": {"cell": {"a": 9.445, "b": 5.47, "c": 5.484, "beta": 125.32}, "sites": [["Ca", "4i", 0.2505, 0, 0.7336], ["Ni", "2a", 0, 0, 0], ["W", "2d", 0, 0.5, 0.5], ["O", "4i", 0.2615, 0, 0.1647], ["O", "8j", 0.0529, 0.256, 0.3132]], "relaxed_in": "r²SCAN+U (U = 2.4 eV on Ni and 3 eV on W)", "starting_structure": "a calculated one from the Alexandria database"}, "ground_state": {"method": "r²SCAN+U", "program": "dft", "energy_above_hull_meV_per_atom": 21, "magnetic_order": "antiferromagnetic"}, "notes_on_the_results": {"notes": ["It isn't an altermagnet, since a translation takes one spin's atoms to the other's, which makes the two spins' bands the same at every k-point. None of the orders that were searched is one.", "The remaining notes are on the crystal's structure and ground state.", "The crystal lies 21 meV per atom above another structure of this formula, a measured one (COD 7222333) in space group P2_1/c."]}}